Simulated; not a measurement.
{"formula": "SrAg2AlSi", "space_group": "Imm2", "property": "relaxed structure and formation energy", "method": {"name": "r²SCAN", "program": "dft", "known_error": "On alloys and other crystals with few anions or none in our tests, it missed measured formation enthalpies by 0.05 eV per atom and volumes by 1.5% on average. Its competing phases and elements may have used any of our builds. Put on one zero, their energies agreed within 0.13 meV per atom in nine of ten, but about one magnetic run in fifty ended in another state."}, "notes": ["A learned potential took the relaxation's first steps, and DFT finished it. No distortion of lower symmetry was looked for, except any that an order of spins or orbitals brings, so the crystal may be unstable against one.", "The hull is built from a list of measured and predicted phases of these elements, in the same method. Most of those were relaxed by a learned potential and then loosely by DFT, which in a few left the potential's cell as it was.", "In our tests the cohesive energies of 22 transition metals missed by 0.4 eV per atom on average, and a compound carries its elements' errors in proportion.", "The states at the Fermi level are averaged over about 0.1 eV.", "A label such as Ag1 counts that element's sites, in the structure's order.", "The formation energy is relative to fcc Sr (ferromagnetic in r²SCAN, unlike the real metal; the moments lower that metal by about 8 meV per Sr atom), fcc Ag, fcc Al and diamond Si.", "Our list of phases has no other structure of this formula, so none was compared."], "structure": {"cell": {"a": 4.199, "b": 4.424, "c": 11.393}, "sites": [["Sr", "2a", 0, 0, 0], ["Ag", "2a", 0, 0, 0.3902], ["Ag", "2b", 0, 0.5, 0.7282], ["Al", "2b", 0, 0.5, 0.2466], ["Si", "2a", 0, 0, 0.6148]], "relaxed_in": "r²SCAN", "before_relaxation": {"source": "a calculated one from the Alexandria database", "space_group": "Imm2", "cell": {"a": 4.222, "b": 4.432, "c": 11.524}, "sites": [["Sr", "2a", 0, 0, 0], ["Ag", "2a", 0, 0, 0.3904], ["Ag", "2b", 0, 0.5, 0.7279], ["Al", "2b", 0, 0.5, 0.2445], ["Si", "2a", 0, 0, 0.6132]]}}, "values": {"formation_energy_eV_per_atom": -0.301, "energy_above_hull_meV_per_atom": 42, "cohesive_energy_eV_per_atom": 3.46, "band_gap_eV": 0.0, "states_at_fermi_level_per_eV_per_atom": 0.39, "unenhanced_sommerfeld_coefficient_mJ_per_K2_per_mol_of_atoms": 0.91, "density_g_per_cm3": 5.62, "volume_Å3_per_atom": 21.16, "magnetic_order": "none", "dimensions_of_bonding": 3, "is_polar": true, "nearest_neighbours_Å": {"Ag–Si": 2.56, "Al–Si": 2.58, "Sr–Ag": 3.3}, "neighbours": {"Sr": "8 Ag (4 at 3.30, 2 at 3.34 and 2 at 3.81 Å), 4 Si at 3.32 Å and 4 Al (2 at 3.57 and 2 at 3.58 Å)", "Ag1": "1 Si at 2.56 Å, 2 Al at 2.75 Å, 2 Ag at 2.80 Å and 4 Sr at 3.30 Å", "Ag2": "2 Si at 2.56 Å, 2 Ag at 2.80 Å, 4 Al at 3.06 Å and 4 Sr (2 at 3.34 and 2 at 3.81 Å)", "Al": "2 Si at 2.58 Å, 6 Ag (2 at 2.75 and 4 at 3.06 Å) and 4 Sr (2 at 3.57 and 2 at 3.58 Å)", "Si": "3 Ag at 2.56 Å, 2 Al at 2.58 Å and 4 Sr at 3.32 Å"}, "lowest_mixture_of_other_formulas": [{"formula": "SrAg8Al4", "space_group": "I4/mmm", "share_of_atoms": 0.364, "formation_energy_eV_per_atom": -0.176, "structure_is_from": "OQMD"}, {"formula": "Sr2AgSi3", "space_group": "Fmmm", "share_of_atoms": 0.36, "formation_energy_eV_per_atom": -0.532, "structure_is_by_analogy": true}, {"formula": "Sr2Ag6Al3", "space_group": "R-3c", "share_of_atoms": 0.176, "formation_energy_eV_per_atom": -0.286, "structure_is_by_analogy": true}, {"formula": "SrAgAl2Si", "space_group": "I4mm", "share_of_atoms": 0.1, "formation_energy_eV_per_atom": -0.37, "structure_is_from": "our own calculations"}], "energy_above_that_mixture_meV_per_atom": 42}, "notes_on_the_results": {"notes": ["No lower state came from starting with parallel spins."]}, "run_times": {"relaxation_and_ground_state": ["The learned potential PET-MAD, first guess at the structure, which DFT may not use (5 atoms): 12 s on 4 vCPUs (AMD EPYC).", "r²SCAN single point, 5 runs (5 atoms): from 8 s (320 k-points, light settings) to 18 s (864 k-points) on 4 vCPUs (AMD EPYC), summing to 64 s.", "r²SCAN relaxation (5 atoms, 432 k-points, 6 steps): 24 s on 4 vCPUs (AMD EPYC).", "r²SCAN single point with band energies (5 atoms, 400 k-points, bands at 327 k-points): 27 s on 4 vCPUs (AMD EPYC).", "Together these used 8.5 vCPU-minutes."]}}